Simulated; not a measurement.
{"material": "amorphous TeO₂", "defect": "Sb in place of Te", "method": "These results are calculated by density functional theory, in the hybrid HSE06 unless a key names another functional. The film is modelled by 6 periodic cells, with no surface, which were chosen from 8 for a low energy and a wide gap. First the learned potential PET-MAD-S 1.6 quenched them from the melt at about 50 K/ps, with springs to keep hot anions from pairing. r²SCAN then aged each by keeping whichever of over 100 local disturbances lowered it, and r²SCAN+rVV10 relaxed it to zero stress. Plain r²SCAN then relaxed its atoms once more. Each site is a random Te atom of a cell. The film only relaxes about the defect, and isn't melted or annealed with it, so an impurity that was there during growth may be bonded otherwise. Our plane-wave PAW DFT code relaxed each charge at fixed volume and spin, first in r²SCAN (500 eV) from distorted starts and from the neighbouring charges' structures, and then in HSE06 (450 eV) from the best of those, at Γ. Spin–orbit coupling and zero-point motion are left out. Charged cells have Kumagai and Oba's correction, and vertical levels that of Gake et al., both in our own code, with the film's dielectric constants from perturbation theory in r²SCAN, at Γ in one to three of its cells.", "known_error": "In our tests, mostly on vacancies, H and main-group guests in oxides and nitrides, a site's thermodynamic level in HSE06 moved by 0.05 eV in VASP at the same structures (root mean square), by 0.2 in a cell four times as large, and by 0.2 with 60% more starts, which moved a mean of six sites by 0.1. Most hardly moved, and a few by 1 eV or more. Those starts moved HSE06's vertical levels by 0.4 eV, and formation energies in both HSE06 and r²SCAN by 0.2, apart from two sites in Si₃N₄. Where we compared them, HSE06's gaps of such cells lay from about 1.5 eV under measured ones (SiO₂ and AlN) to about 1 over (Nb₂O₅), so whether a level near an edge is in a real film's gap isn't settled.", "check_against_measurements": "In HSE06, eleven vertical levels in amorphous oxides were 0.9 eV from measured absorption, photoemission and detrapping energies (root mean square), which misses our bar of 0.6, though an absorption also has the attraction that these leave out. The error in a change was 1.2 eV, against 2.1 for predicting none. HSE06's thermodynamic levels in two silicate glasses failed against redox potentials in melts: under 80% of pairs were in order, and changes were worse than predicting none. A melt compensates each charge and these cells don't, and the errors follow the defect's charge, by about 1 eV for each unit.", "definitions": "A level is the Fermi level at which two relaxed charges are equal in energy, whatever barrier lies between them. A vertical level keeps the atoms of its first charge, and has no attraction between electron and hole. Each method's edges are its own highest filled and lowest empty levels of the same cell with nothing added. They can be tail states, and they and the film's own traps can lie on the miscoordinated atoms that a fast quench leaves. U is the level at which a charge gains an electron less that at which it loses one. It is given only at sites where every carrier is on or beside the defect, and the spin on the Sb changes in both steps with no bond between anions made or broken, so its mean needn't be the difference of the mean levels. A carrier counts as spread if under about half of it lies in a sphere of 15 atoms' volume. So small a cell can't hold a shallow, hydrogen-like state. A state with no unpaired electron is spin-restricted. Each method has its own state of each charge, which is the lowest that it found, except that one with a spread carrier has to be 0.7 eV lower to count, and one with a carrier trapped elsewhere 0.5 eV. Charges that weren't tried can be lower, as the film itself can trap further carriers. A bond is any contact within 0.45 Å of the covalent radii's sum that no third atom bridges at over 80°. Formation energies have the Fermi level at the method's own valence edge, and exchange atoms with rhombohedral Sb and trigonal Te. They leave out what the glass itself gained, where undoing the defect shows a gain. If the Sb held all the change, its formal valence would be the charge plus 4. An atom's spin or share is that in its Voronoi cell.", "charges_tried": ["+1", "0", "−1"], "site": "1 of 6", "place_angstrom": [9.42, 11.98, 8.54], "bonds_of_the_Te_that_was_there_in_r2scan": "O at 1.83, O at 1.96, O at 2.06, O at 2.12 Å", "the_host_cells_atoms_by_number_of_bonds_in_r2scan": {"O": {"1": 5, "2": 60, "3": 3}, "Te": {"3": 7, "4": 22, "5": 5}}, "structure_before_relaxing_made_from_the_r2scan_host": {"lattice_angstrom": [[11.894, 0.206, -0.217], [0.2, 11.79, -0.19], [-0.205, -0.193, 11.288]], "positions_angstrom": {"O1": [2.21, 4.46, 8.85], "O2": [6.53, 3.97, 1.9], "O3": [2.12, 2.69, 11.15], "O4": [11.1, 4.99, 8.81], "O5": [1.44, 1.17, 5.72], "O6": [6.13, 6.05, 4.78], "O7": [7.76, 10.68, 8.8], "O8": [3.47, 2.15, 4.01], "O9": [0.58, 11.64, 7.72], "O10": [4.04, 11.65, 2.13], "O11": [8.65, 6.11, 3.17], "O12": [6.96, 3.27, 10.67], "O13": [4.02, 6.39, 2.99], "O14": [11.91, 0.46, 3.12], "O15": [9.44, 11.64, 6.74], "O16": [11.29, 5.14, 3.7], "O17": [0.77, 2.65, 7.85], "O18": [10.37, 1.85, 8.34], "O19": [0.16, 1.11, 0.31], "O20": [1.53, 3.84, 5.08], "O21": [10.09, 8.66, 6.51], "O22": [5.46, 8.02, -0.39], "O23": [8.98, 9.39, 4.26], "O24": [7.73, 1.47, 8.66], "O25": [0.63, 7.56, 5.93], "O26": [10.71, 2.7, 3.74], "O27": [9.39, 2.39, 10.83], "O28": [6.33, 3.64, 8.11], "O29": [0.35, 8.3, 0.06], "O30": [11.64, 10.17, 4.73], "O31": [12.02, 7.44, 8.4], "O32": [8.0, 5.2, 6.69], "O33": [4.45, 2.4, 1.49], "O34": [3.13, 10.97, 8.52], "O35": [6.31, 9.31, 4.56], "O36": [0.74, 5.66, 11.02], "O37": [1.7, 5.24, 2.71], "O38": [11.4, 3.94, 1.26], "O39": [2.45, 9.65, 5.96], "O40": [6.12, 10.71, 0.48], "O41": [1.03, 10.29, 10.0], "O42": [5.08, 10.09, 6.92], "O43": [4.25, 8.02, 4.93], "O44": [8.81, 5.07, 0.49], "O45": [7.54, 7.85, 6.52], "O46": [4.6, 9.09, 2.47], "O47": [10.01, 6.34, 5.62], "O48": [10.79, 3.91, 6.27], "O49": [5.95, 3.59, 5.44], "O50": [4.11, 0.69, 6.38], "O51": [7.52, 6.53, 9.45], "O52": [8.77, 10.65, 0.3], "O53": [3.41, 1.8, 8.74], "O54": [6.19, 1.81, 3.61], "O55": [4.81, 6.1, 9.04], "O56": [1.64, 10.48, 1.33], "O57": [2.61, 7.63, 10.27], "O58": [3.59, 5.32, 0.14], "O59": [3.02, 0.16, 11.17], "O60": [1.59, 7.94, 3.24], "O61": [7.55, 11.6, 4.53], "O62": [8.55, 2.24, 5.02], "O63": [9.66, 8.86, 9.7], "O64": [9.25, 0.77, 2.26], "O65": [7.17, 1.32, 0.73], "O66": [2.77, 7.43, 7.61], "O67": [7.71, 7.5, 0.85], "O68": [11.44, 9.77, 2.12], "Te69": [6.1, 5.13, 6.54], "Te70": [9.26, 6.58, 1.53], "Te71": [10.16, 0.87, 3.9], "Te72": [7.91, 9.32, 10.11], "Te73": [1.35, 8.66, 7.29], "Te74": [10.76, 8.46, 4.71], "Te75": [4.12, 7.83, 9.1], "Te76": [2.84, 1.34, 1.45], "Te77": [12.37, 4.76, 7.45], "Te78": [7.64, 11.56, 1.57], "Te79": [4.21, 9.98, 5.25], "Te80": [1.49, 0.18, 9.62], "Te81": [2.44, 6.72, 0.54], "Te82": [5.63, 7.49, 3.6], "Te83": [6.3, 6.21, 10.78], "Te84": [2.8, 2.44, 5.76], "Te85": [0.64, 3.61, 3.24], "Te86": [5.13, 3.34, 3.06], "Te87": [1.01, 10.26, 3.34], "Te88": [6.88, 1.57, 5.43], "Te89": [11.19, 6.9, 9.94], "Te90": [11.53, 1.53, 6.77], "Te91": [3.37, 3.54, 10.01], "Te92": [9.76, 4.54, 4.77], "Te93": [4.47, 0.24, 8.17], "Te94": [7.79, 9.93, 5.64], "Te95": [7.96, 3.34, 9.02], "Te96": [9.04, 7.0, 7.18], "Te97": [11.92, 10.37, 0.14], "Te98": [2.41, 6.52, 4.06], "Te99": [8.15, 3.11, 1.05], "Te100": [4.36, 10.14, 0.96], "Te101": [11.28, 2.83, 10.88], "Sb102": [9.42, 11.98, 8.54]}}, "gap_in_hse06_ev": 4.0, "gap_in_r2scan_ev": 3.18, "levels": [{"charges": "+1/0", "above_valence_edge_in_hse06_ev": 1.94, "below_conduction_edge_in_hse06_ev": 2.06, "above_valence_edge_in_r2scan_ev": 1.27, "notes_on_hse06": ["Here a carrier lies mainly on the film's atoms beyond the defect's first neighbours at charge +1, in a trap that the film has anyway or that the defect made."]}, {"charges": "0/−1", "above_valence_edge_in_hse06_ev": 1.01, "below_conduction_edge_in_hse06_ev": 2.99, "above_valence_edge_in_r2scan_ev": 0.59}, {"charges": "+1/−1", "above_valence_edge_in_hse06_ev": 1.48, "below_conduction_edge_in_hse06_ev": 2.53, "above_valence_edge_in_r2scan_ev": 0.93, "notes_on_hse06": ["Here a carrier lies mainly on the film's atoms beyond the defect's first neighbours at charge +1, in a trap that the film has anyway or that the defect made."]}], "vertical_levels": [{"from_charge": "0", "to_charge": "+1", "above_valence_edge_in_hse06_ev": -0.12, "below_conduction_edge_in_hse06_ev": 4.12, "notes_on_hse06": ["Here it lies within the valence band."]}, {"from_charge": "0", "to_charge": "−1", "above_valence_edge_in_hse06_ev": 2.45, "below_conduction_edge_in_hse06_ev": 1.55}, {"from_charge": "−1", "to_charge": "0", "above_valence_edge_in_hse06_ev": -0.02, "below_conduction_edge_in_hse06_ev": 4.02, "notes_on_hse06": ["Here it lies within the valence band."]}], "states_in_hse06": [{"charge": "+1", "unpaired_electrons": 0, "carriers": "some trapped elsewhere in the film", "lowest_of_the_charges_tried_at_fermi_levels": "below 1.48 eV", "formation_energy_in_r2scan_ev": -1.11, "correction_included_in_hse06_ev": 0.01, "bonds_of_the_added_Sb": "O at 1.99, O at 2.00, O at 2.11, O at 2.25 Å", "trapped_pairs": [{"what": "two holes, on a Te that five or six short bonds show to be hexavalent", "mainly_on": [{"atom": "Te94", "from_the_added_atom_angstrom": 3.7, "bonds": "O at 1.87, O at 1.88, O at 1.90, O at 1.92, O at 1.96, O at 2.00 Å"}]}], "unpaired_electrons_tried_in_either_method": [0], "starts": {"HSE06": 1, "r²SCAN": 13}, "largest_force_ev_per_angstrom": 0.046, "relaxed_positions_of_atoms_that_moved_over_0.15_angstrom": {"O2": [6.46, 3.97, 1.58], "O6": [6.07, 6.21, 4.86], "O7": [7.49, 10.15, 9.02], "O11": [8.66, 5.45, 3.05], "O12": [7.03, 3.21, 10.41], "O13": [3.82, 6.27, 3.05], "O15": [8.28, 11.09, 6.57], "O17": [0.55, 2.57, 7.99], "O18": [9.93, 1.48, 7.86], "O23": [9.09, 9.67, 4.37], "O24": [7.51, 1.11, 8.75], "O27": [9.42, 2.24, 10.75], "O28": [6.49, 3.34, 7.72], "O30": [11.75, 10.29, 4.76], "O32": [7.82, 5.48, 6.82], "O35": [6.64, 8.96, 3.98], "O37": [1.49, 5.28, 2.72], "O39": [2.76, 9.68, 6.24], "O42": [5.72, 9.92, 6.3], "O43": [4.24, 8.12, 4.77], "O44": [8.93, 5.02, 0.23], "O45": [7.62, 8.22, 6.41], "O46": [4.45, 9.01, 2.32], "O47": [9.8, 6.43, 5.48], "O49": [6.28, 3.66, 5.09], "O50": [4.11, 0.39, 6.47], "O51": [7.57, 6.94, 9.52], "O52": [8.87, 10.78, 0.3], "O54": [6.23, 1.83, 3.37], "O61": [7.0, 11.44, 4.38], "O62": [8.51, 1.91, 4.95], "O63": [9.74, 8.8, 9.9], "O64": [9.29, 0.92, 2.19], "O67": [7.57, 7.14, 1.06], "Te69": [6.04, 5.0, 6.4], "Te70": [9.21, 6.32, 1.53], "Te72": [7.98, 9.08, 10.46], "Te74": [10.8, 8.67, 4.74], "Te82": [5.49, 7.4, 3.45], "Te86": [5.19, 3.36, 2.84], "Te88": [6.74, 1.54, 5.24], "Te91": [3.3, 3.61, 10.12], "Te93": [4.46, 0.35, 8.3], "Te94": [7.49, 9.88, 5.37], "Te95": [8.01, 2.93, 8.76], "Te96": [9.01, 7.15, 7.07], "Te98": [2.23, 6.52, 4.06], "Te99": [8.13, 3.06, 0.81], "Sb102": [9.05, 11.42, 8.38]}}, {"charge": "0", "unpaired_electrons": 1, "carriers": "on or beside the defect", "formation_energy_in_r2scan_ev": 0.17, "bonds_of_the_added_Sb": "O at 1.87, O at 1.97, O at 2.01, O at 2.06 Å", "atoms_with_most_spin": [{"atom": "Sb102", "spin": 0.41}, {"atom": "O7", "spin": 0.2, "from_the_added_atom_angstrom": 2.1, "bonds": "Te at 1.89, Sb at 2.06 Å"}, {"atom": "O18", "spin": 0.2, "from_the_added_atom_angstrom": 2.0, "bonds": "Te at 2.01, Sb at 2.01 Å"}], "unpaired_electrons_tried_in_either_method": [1], "starts": {"HSE06": 1, "r²SCAN": 22}, "largest_force_ev_per_angstrom": 0.034, "relaxed_positions_of_atoms_that_moved_over_0.15_angstrom": {"O7": [7.77, 10.74, 8.99], "O11": [8.71, 5.94, 3.09], "O15": [9.29, 11.54, 6.56], "O18": [10.45, 1.67, 8.36], "O24": [7.67, 1.57, 8.46], "O28": [6.27, 3.8, 8.16], "O61": [7.37, 11.6, 4.58], "Sb102": [9.29, 11.99, 8.38]}}, {"charge": "−1", "unpaired_electrons": 0, "carriers": "on or beside the defect", "lowest_of_the_charges_tried_at_fermi_levels": "above 1.48 eV", "formation_energy_in_r2scan_ev": 0.76, "correction_included_in_hse06_ev": 0.06, "bonds_of_the_added_Sb": "O at 1.98, O at 2.02, O at 2.12, O at 2.18 Å", "unpaired_electrons_tried_in_either_method": [0, 2], "starts": {"HSE06": 1, "r²SCAN": 19}, "largest_force_ev_per_angstrom": 0.047, "relaxed_positions_of_atoms_that_moved_over_0.15_angstrom": {"O6": [6.23, 6.16, 4.8], "O7": [7.69, 10.55, 8.86], "O15": [9.21, 11.48, 6.61], "O18": [10.26, 1.82, 8.15], "O23": [9.04, 9.66, 4.35], "O45": [7.45, 7.7, 6.81], "O61": [7.29, 11.61, 4.72], "O67": [7.65, 7.36, 0.9], "Te94": [7.95, 10.16, 5.82]}}]}